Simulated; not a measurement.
{"series": "Pd in place of Si at the dislocations of Si", "what_changes": "the dislocation", "about": "These values are gathered from the members' own records, and the series may have further members that aren't given here. A pair of members is compared in the methods that have both. The methods disagree on it if two put it in opposite orders, each by more than any stated margin, and it's otherwise too close to tell if one is within that margin. Signs are counted likewise. A percentage is null where the mean size is within the margin. Agreement between methods doesn't show that they're right.", "quantities": [{"quantity": "the binding energy at the best place found, with the Fermi level at mid-gap unless a note says otherwise, in eV (positive for attraction)", "methods_and_checks": ["Plane-wave PAW DFT, on periodic arrays of dislocations 1 to 4 nm apart. r²SCAN relaxed the structures, and the other methods are single points. This kind of calculation missed its small check against measurements. In Si, r²SCAN binds neutral O 44% and neutral B 90% more strongly than measured, and neutral Au 53% more weakly, though measurements average over sites. A weaker check of sites, mostly against images of nitride alloys, passed with 9 of 10: in eight cases in GaN, AlN and diamond (four from one experiment) r²SCAN puts the solute on the observed side of the core, as its size alone would, and in GaN it picks the dislocation that gathers more Al, but not the one that gathers more Mg. Binding energies in other hosts, and the charge levels, are unchecked."], "members": [{"member": "30° Shockley partial", "r²SCAN": 1.19, "HSE06": 1.33, "dielectric-dependent r²SCAN hybrid": 1.26}, {"member": "90° Shockley partial (double period)", "r²SCAN": 1.19, "HSE06": 1.31, "dielectric-dependent r²SCAN hybrid": 1.27}, {"member": "90° Shockley partial (single period)", "r²SCAN": 1.74, "HSE06": 1.88, "dielectric-dependent r²SCAN hybrid": 1.82}, {"member": "Frank partial of interstitial type", "r²SCAN": 1.66, "HSE06": 1.84, "dielectric-dependent r²SCAN hybrid": 1.75}, {"member": "Frank partial of vacancy type", "r²SCAN": 1.79, "HSE06": 1.97, "dielectric-dependent r²SCAN hybrid": 1.86}, {"member": "perfect 60° dislocation (glide set)", "note": "In r²SCAN the clean cell would itself take up charge at that Fermi level, so the neutral line isn't the true reference there.", "r²SCAN": 1.93, "HSE06": 2.14, "dielectric-dependent r²SCAN hybrid": 2.05}, {"member": "perfect screw dislocation (glide set)", "r²SCAN": 1.71, "HSE06": 1.88, "dielectric-dependent r²SCAN hybrid": 1.8}], "agreement": {"margin": 0.03, "all methods": {"on_each_member's_sign": {"agree": 7, "disagree": 0}, "on_each_pair's_order": {"agree": 19, "disagree": 0, "too_close_to_tell": 2}}, "HSE06 against r²SCAN": {"on_each_member's_sign": {"agree": 7, "disagree": 0}, "on_each_pair's_order": {"agree": 19, "disagree": 0, "too_close_to_tell": 2}, "mean_difference": 0.163, "mean_absolute_difference_as_percent_of_the_mean_size": 10.2, "mean_absolute_difference_in_changes_between_members_as_percent_of_their_mean_size": 11.1}, "dielectric-dependent r²SCAN hybrid against r²SCAN": {"on_each_member's_sign": {"agree": 7, "disagree": 0}, "on_each_pair's_order": {"agree": 19, "disagree": 0, "too_close_to_tell": 2}, "mean_difference": 0.0857, "mean_absolute_difference_as_percent_of_the_mean_size": 5.4, "mean_absolute_difference_in_changes_between_members_as_percent_of_their_mean_size": 5.7}}}]}